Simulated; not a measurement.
{"step": "Rh(acac)2* + O* → Rh(acac)* + CH3C(O)2CHC(CH3)O*", "abbreviations": {"acac": "acetylacetonate, C5H7O2"}, "face": "Rh(111)", "about": "Part of a network of reactions for the thermal atomic layer deposition of Rh on itself. The slab was cut from the crystal at rev-vdW-DF2's lattice (a = 3.811 Å), and is 6.6 Å thick, with its lowest 50% of atoms held. In rev-vdW-DF2's tests of this slab with Cl, CO and an adatom, a finer k-mesh than the energies' moved an energy of adsorption by up to 0.01 eV (0.6%), a wider cell (where the site was the same) by 0.04 eV (2.1%), and more held layers by 0.06 eV (3.0%), where the percentages are of those energies' mean size. The clean slab has no moment in rev-vdW-DF2, but r²SCAN+rVV10 has a magnetic state that is 3 meV an atom lower, which isn't used.", "method": "Plane-wave PAW DFT in our DFT code. rev-vdW-DF2 made the structures and vibrations, from starts that learned potentials proposed, and r²SCAN+rVV10, optB88-vdW and RPBE are single points on those structures. optB88-vdW is close kin to rev-vdW-DF2, so their agreement shows little, and RPBE has no dispersion, so it binds large fragments too weakly. A star marks what is adsorbed. Each fragment is alone in its cell on a clean face, where a film that grows is crowded and rough. Energies are electronic, with no zero-point energy unless they say so. The slab is Rh100, with its lowest 50 atoms held, in a cell of 1.57 nm² by 25 Å, with a dipole correction. Its k-mesh is 2×2 shifted for structures and 3×3 for energies, which are extrapolated from a Gaussian smearing of 0.2 eV. Each energy had a search for lower electronic states. rev-vdW-DF2's also tested for a magnet, and the other methods have spin only where it found one. Wavenumbers are with the slab held still, so by the reduced mass the stretch of a bond to one of its atoms is too low, by up to about half where that atom is much the lighter. Reactants and products are each at their lowest found, and apart, from runs that aren't among those timed here. Atoms count as bonded within 1.22 times the sum of their covalent radii plus 0.1 Å, and hollows of different stacking aren't told apart.", "search": "The learned potential PET-MAD began 64 scans, and refined the lowest. Another learned potential climbed from 32 copies of the lowest tops. DFT tried 1 of the lowest paths, and a lower one may exist. Moves between sites and conformers are taken to be faster than the step. One calculator jumped between all these structures, which is the likely cause of any warning on its trajectory's energy.", "known_errors": ["Against 15 barriers of small molecules on Ru, Rh, Ir and NiAl, derived from measurements (three are those of functionals that match molecular beams, one of them RPBE), the mean absolute error was 0.41 eV (46% of the mean size) in rev-vdW-DF2, 0.50 (55%) in r²SCAN+rVV10, 0.35 (39%) in optB88-vdW and 0.16 (18%) in RPBE. On average rev-vdW-DF2 put the 7 from the gas 0.56 eV (77%) too low, the 5 splittings on the surface 0.29 eV (31%) too low and the 3 recombinations 0.28 eV (22%) too high. In rev-vdW-DF2, 29 differences between them of over 0.2 eV (0.87 on average) were 58% off, and 86% had the right sign. So rev-vdW-DF2 missed our pass mark (0.2 eV and 25%, with differences under 50% off and 85% right in sign). RPBE met it. Trends between faces are barely tested. No measured case had a halogen, a precursor or a large ligand, or was on Mo or a silicide.", "In all 26 whole reactions that were checked against tabulated enthalpies (of metal halides, carbonyls and RuO₄), all four methods put the way from the gaseous precursor to the film too far uphill, by a mean 1.6 to 1.9 eV a molecule (47% to 57% of the mean size). Their spread doesn't show this error, and how it's shared among the steps is unknown.", "A random 162 steps were searched again on PET-MAD alone, about three times as hard and from another seed. In rev-vdW-DF2 its top was over 0.1 eV lower (about 14% of a typical barrier) in 24, and that much higher in 11. Only 10 of the lower ones were converged saddles that lead to the products, and those were at most 0.5 eV lower.", "As a test of the program alone, VASP made r²SCAN+rVV10 single points on the same structures for 1099 steps of smaller fragments without spin. Its barriers differed from our DFT code's by a mean 0.004 eV (0.6% of their mean size), and by at most 0.03."], "outcome": "The top is a saddle that was converged on DFT's forces, with a negative curvature along its mode. DFT relaxations from its two sides gave the structures before and after it. Those could stop at 0.05 eV/Å, so either may be a shelf and no true minimum. It's the highest point of a path of several stages, not all of which DFT followed.", "top_above_the_reactants_eV": {"r²SCAN+rVV10": 2.55, "optB88-vdW": 2.2, "RPBE": 1.89}, "reaction_energy_eV": {"rev-vdW-DF2": 1.7, "r²SCAN+rVV10": 1.96, "optB88-vdW": 1.65, "RPBE": 0.95, "range": "1.01 eV, 65% of their mean size (0.31 eV without RPBE)", "signs": "agree"}, "rates": {"about": "By transition-state theory, at kT/h over the highest in free energy of the top and the two sides, with no tunnelling, diffusion or count of equivalent paths. Where two fragments meet, a constant is per site, and is to be multiplied by both coverages. The adsorbate's atoms vibrate harmonically on a rigid slab, with imaginary modes and those under 50 cm⁻¹ raised to that, which understates the entropy of what is loosely bound.", "°C": [200, 300, 400], "forward": {"rev-vdW-DF2_zero_point_change_to_the_top_eV": -0.05, "rev-vdW-DF2_prefactor_over_the_top_at_300_°C_per_s": "3.7e+14", "log10_rate_constant_per_s": {"rev-vdW-DF2": [-9.0, -4.8, -1.8], "r²SCAN+rVV10": [-12.2, -7.4, -4.1], "optB88-vdW": [-8.4, -4.3, -1.5], "RPBE": [-5.2, -1.7, 0.8], "range": [7.0, 5.7, 4.9], "range_without_RPBE": [3.8, 3.1, 2.6]}}, "backward": {"rev-vdW-DF2_zero_point_change_to_the_top_eV": -0.05, "rev-vdW-DF2_prefactor_over_the_top_at_300_°C_per_s": "2.1e+12", "log10_rate_constant_per_s": {"rev-vdW-DF2": [6.9, 7.9, 8.6], "r²SCAN+rVV10": [6.5, 7.6, 8.3], "optB88-vdW": [7.0, 8.0, 8.7], "RPBE": [2.7, 4.4, 5.6], "range": [4.3, 3.6, 3.1], "range_without_RPBE": [0.5, 0.4, 0.4]}}}, "in_rev-vdW-DF2": {"apart": {"Rh(acac)2*": "Rh to 2 Rh; C to 1 Rh (×5); O to 1 Rh (×3)", "O*": "O to 3 Rh", "Rh(acac)*": "Rh to 3 Rh; C to 1 Rh", "CH3C(O)2CHC(CH3)O*": "C to 1 Rh (×2); O to 1 Rh (×3)"}, "along_the_path": {"before": {"eV_against_the_top_on_the_structures_mesh": -1.55, "parting_Rh1–O15_Å": 1.96, "forming_C6–O30_Å": 2.85, "bonded": "Rh to 3 Rh; O to 1 Rh (×2); C to 1 Rh (×4); O to 3 Rh"}, "top": {"eV_against_the_top_on_the_structures_mesh": 0.0, "parting_Rh1–O15_Å": 3.2, "forming_C6–O30_Å": 1.84, "bonded": "Rh to 3 Rh; O to 1 Rh (×3); C to 1 Rh (×3); O to 2 Rh"}, "after": {"eV_against_the_top_on_the_structures_mesh": -0.5, "parting_Rh1–O15_Å": 3.48, "forming_C6–O30_Å": 1.41, "bonded": "Rh to 3 Rh; O to 1 Rh (×4); C to 1 Rh (×3)"}}, "at_the_top": {"bonds_to_the_slab_Å": {"Rh1–Rh(s)": [2.48, 2.58, 2.59], "O7–Rh(s)": [2.08], "C8–Rh(s)": [2.12], "O15–Rh(s)": [2.12], "C22–Rh(s)": [2.17], "C24–Rh(s)": [2.21], "O29–Rh(s)": [2.08], "O30–Rh(s)": [1.98, 2.16]}, "own_bonds_Å": {"C2–C6": 1.52, "C6–O7": 1.3, "C6–C8": 1.52, "C8–C10": 1.46, "C10–C11": 1.51, "C10–O15": 1.27, "C16–C20": 1.51, "Rh1–O21": 2.06, "C20–O21": 1.27, "C20–C22": 1.46, "C22–C24": 1.49, "C24–C25": 1.52, "Rh1–O29": 2.08, "C24–O29": 1.39}, "bader_charge_e": -1.28, "bader_charges_e": {"Rh1": 0.51, "C2": 0.04, "C6": 0.9, "O7": -1.06, "C8": -0.1, "C10": 0.77, "C11": 0.0, "O15": -1.08, "C16": 0.01, "C20": 0.79, "O21": -1.07, "C22": -0.11, "C24": 0.44, "C25": 0.02, "O29": -0.93, "O30": -0.8}, "work_function_eV": {"clean": 5.42, "with_it": 4.43}, "d_band_centre_of_the_bonded_atoms_when_clean_eV": -1.77, "largest_move_of_a_slab_atom_Å": 0.18, "wavenumbers_cm-1": "303i 58 66 72 74 76 87 106 121 129 133 144 163 168 179 189 208 220 226 234 244 249 261 275 277 306 328 367 383 439 441 472 497 500 533 551 582 584 635 643 799 810 836 878 924 939 948 962 976 983 988 989 998 1002 1070 1121 1159 1160 1177 1257 1329 1333 1333 1335 1338 1342 1385 1398 1413 1415 1417 1419 1423 1427 1435 1456 2899 2915 2931 2940 2990 2991 2992 2997 3001 3013 3032 3040 3042 3044", "structure_Å": "Rh1 0.00 0.00 1.98; C2 -3.05 5.15 3.91; H3 -4.06 5.50 4.14; H4 -2.77 4.35 4.61; H5 -2.33 5.98 4.02; C6 -2.97 4.60 2.49; O7 -1.75 4.44 2.08; C8 -4.06 3.62 2.12; H9 -5.04 3.98 2.49; C10 -3.85 2.22 2.47; C11 -4.84 1.51 3.35; H12 -4.81 0.43 3.17; H13 -5.86 1.89 3.19; H14 -4.56 1.70 4.40; O15 -2.77 1.60 2.18; C16 -1.29 -3.79 3.45; H17 -2.35 -3.50 3.35; H18 -1.12 -4.76 2.95; H19 -1.08 -3.91 4.53; C20 -0.40 -2.71 2.90; O21 -0.72 -1.52 3.18; C22 0.80 -3.12 2.18; H23 1.04 -4.17 2.38; C24 2.04 -2.29 2.13; C25 3.12 -2.63 3.14; H26 2.75 -2.42 4.16; H27 3.39 -3.69 3.06; H28 4.02 -2.02 2.96; O29 1.86 -0.92 2.02; O30 -3.69 6.05 1.60; Rh(s) 1.53 -0.63 -0.01; Rh(s) 0.14 1.72 0.07; Rh(s) -1.28 -0.73 -0.01; Rh(s) -1.26 4.01 0.10; Rh(s) -3.99 3.89 0.02; Rh(s) -2.56 1.61 0.07; Rh(s) 0.09 -3.06 0.12; Rh(s) 2.79 -2.92 0.15; Rh(s) -2.56 6.41 0.02; Rh(s) -5.22 6.28 0.09"}}, "notes": ["Whatever has over nine atoms other than H is in a wider cell than the rest. Each energy is taken against its own cell's clean slab."], "run_times": ["a search for a fragment's poses with the learned potential PET-MAD (129 atoms): 599 s on 16 vCPUs (AMD EPYC).", "a search for a step's saddles with the learned potential PET-MAD (130 atoms): 4,469 s on 16 vCPUs (AMD EPYC).", "rev-vdW-DF2 search for a saddle and its ends in our DFT code, with the learned potential PET-MAD choosing the steps (130 atoms): 12,331 s on 16 vCPUs (AMD EPYC).", "rev-vdW-DF2 relaxation of a slab in our DFT code (100 atoms): 59 s on 16 vCPUs (AMD EPYC).", "rev-vdW-DF2 single point on a slab in our DFT code, with a search for lower electronic states, 3 runs (100 to 130 atoms): 37 to 1,276 s each on 16 vCPUs (AMD EPYC).", "r²SCAN+rVV10 single point on a slab in our DFT code, with a search for lower electronic states, 2 runs (100 to 130 atoms): 352 to 532 s each on 16 vCPUs (AMD EPYC).", "optB88-vdW single point on a slab in our DFT code, with a search for lower electronic states, 2 runs (100 to 130 atoms): 75 to 201 s each on 16 vCPUs (AMD EPYC).", "RPBE single point on a slab in our DFT code, with a search for lower electronic states, 2 runs (100 to 130 atoms): 57 to 139 s each on 16 vCPUs (AMD EPYC).", "searches for saddles and their ends with a learned potential, and not DFT (130 atoms): 22 s on one shared H100.", "rev-vdW-DF2 force constants of an adsorbate by finite differences in our DFT code, 5 runs (130 atoms): 1,312 to 1,830 s each on 16 vCPUs (AMD EPYC)."]}